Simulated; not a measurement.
{"formula": "YZr5", "space_group": "Amm2", "property": "electric field gradients and quadrupole couplings", "method": {"name": "r²SCAN", "program": "dft", "known_error": "In our tests on 74 crystals, 83 quadrupole couplings of various elements lay typically 10% from the measured ones, and within 25% four times in five, though small ones can be far off."}, "notes": ["The gradients are for atoms at rest. Vzz is the tensor's principal value of largest size. A coupling is the size of eQVzz/h, for the isotope's tabulated quadrupole moment Q (Stone, IAEA, INDC(NDS)-0833, 2021). A site's number counts its element's sites in the structure's order."], "caution": "Some of these results are doubtful; see the notes after them.", "values": {"sites": {"Y": {"Vzz_1e21_V_per_m2": -5.78, "asymmetry": 0.63}, "Zr1": {"Vzz_1e21_V_per_m2": 3.64, "asymmetry": 0.37, "Vzz_axis": "along a", "isotope": "91Zr", "quadrupole_coupling_size_MHz": 15.5, "highest_NQR_line_MHz": 4.53}, "Zr2": {"Vzz_1e21_V_per_m2": -3.05, "asymmetry": 0.21, "Vzz_axis": "along b (towards a neighbouring Zr)", "isotope": "91Zr", "quadrupole_coupling_size_MHz": 13.0, "highest_NQR_line_MHz": 3.86}, "Zr3": {"Vzz_1e21_V_per_m2": 4.03, "asymmetry": 0.28, "Vzz_axis": "along a", "isotope": "91Zr", "quadrupole_coupling_size_MHz": 17.2, "highest_NQR_line_MHz": 5.07}, "Zr4": {"Vzz_1e21_V_per_m2": 9.06, "asymmetry": 0.28, "Vzz_axis": "along a", "isotope": "91Zr", "quadrupole_coupling_size_MHz": 38.6, "highest_NQR_line_MHz": 11.4}, "Zr5": {"Vzz_1e21_V_per_m2": 6.42, "asymmetry": 0.46, "Vzz_axis": "along a", "isotope": "91Zr", "quadrupole_coupling_size_MHz": 27.3, "highest_NQR_line_MHz": 7.89}}}, "structure": {"cell": {"a": 5.208, "b": 3.293, "c": 17.276}, "sites": [["Y", "2a", 0, 0, 0], ["Zr", "2a", 0, 0, 0.3287], ["Zr", "2a", 0, 0, 0.6705], ["Zr", "2b", 0.5, 0, 0.223], ["Zr", "2b", 0.5, 0, 0.563], ["Zr", "2b", 0.5, 0, 0.8857]], "relaxed_in": "r²SCAN", "starting_structure": "a calculated one from the Alexandria database"}, "ground_state": {"method": "r²SCAN", "program": "dft", "energy_above_hull_meV_per_atom": 59, "magnetic_order": "none"}, "notes_on_the_results": {"notes": ["At Y, a coarser mesh of k-points may change the gradient by up to a quarter, or by 0.04 × 10²¹ V/m² where it is small.", "The remaining notes are on the crystal's structure and ground state.", "Another structure of this formula, one from OQMD in space group P-62m, lies 11 meV per atom below the crystal."]}, "run_times": {"this_property": ["r²SCAN single point with electric field gradients (6 atoms, 2,880 k-points): 23 s on 16 vCPUs (AMD EPYC).", "r²SCAN single point with electric field gradients (6 atoms, 1,280 k-points): 53 s on 4 vCPUs (AMD EPYC).", "Together these used 9.7 vCPU-minutes."]}}